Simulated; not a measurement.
{"formula": "Y2Au6Si3", "space_group": "P-62m", "property": "optical response and colour of a metal", "method": {"name": "r²SCAN", "program": "dft", "known_error": "In our tests on 21 metals, its reflectance near 633 nm missed the measured one by 4 percentage points in the median, but by 19 to 28 in copper, TiN and AuAl₂, and in an earlier test by 38 in VN."}, "notes": ["The spectrum is that of independent particles, without local fields or spin–orbit coupling. The free electrons' damping isn't calculated, but taken as 0.1 eV. The transitions between bands are smeared by 0.1 eV, and their lifetimes, which would smooth peaks and dips, are left out.", "A reflectance is a flat surface's at normal incidence, and the colour is that of its mirror reflection in daylight. They and ε are means over polarisations. The film is free-standing and has that mean ε, and the sunlight is AM1.5G. The sphere is far smaller than the wavelength, and a value for a range is a mean over photon energy. The dip is the lowest clear local minimum from 390 to 750 nm, and its place is only rough.", "r²SCAN puts the filled d bands of Au too high, so any transitions from them begin too low, in a true metal by some tenths of an eV.", "The lowest plasmon is taken as the first energy at which ε₁ rises through zero with an ε₂ under 2, or under 5 if that zero is sharp. The strongest peak of energy loss can lie far higher. Over 8 eV ε₁ often grazes zero, so the plasmon can be many eV wide, and another zero could have counted. Its energy hasn't been tested against measurement."], "values": {"unscreened_plasma_energy_of_free_electrons_eV": 3.87, "least_unscreened_plasma_energy_over_polarisations_eV": 2.81, "polarisation_of_plasmon_and_onset": "along c", "lowest_plasmon_eV": 12.38, "interband_onset_eV": null, "reflectance_percent": {"450 nm": 38, "550 nm": 45, "633 nm": 60, "650 nm": 63}, "permittivity_at_633_nm": {"ε1": -6.5, "ε2": 12}, "dip_in_reflectance": {"wavelength_nm": 440, "reflectance_percent": 38}, "interband_ε2": {"0.5 eV": 68, "0.75 eV": 54, "1 eV": 44, "1.25 eV": 33, "1.5 eV": 28, "2 eV": 12, "3 eV": 14, "5 eV": 7.0}, "plasmonic_quality_−ε1/ε2_at_633_nm": 0.54, "colour_CIELAB": {"L*": 75, "a*": 7, "b*": 10, "C*": 12}, "sunlight_absorbed_by_an_opaque_piece_percent": 39, "daylight_through_a_10_nm_film_percent": 38, "width_of_hyperbolic_range_eV": 0.0, "absorption_of_a_small_sphere_in_water_um2_per_um3": {"400 to 700 nm": 20, "700 to 1350 nm": 4.2}, "mean_interband_ε2_from_800_to_2500_nm": 44}, "structure": {"cell": {"a": 7.532, "c": 4.337}, "sites": [["Y", "2c", "1/3", "2/3", 0], ["Au", "3f", 0.218, 0, 0], ["Au", "3g", 0.6723, 0, 0.5], ["Si", "3g", 0.3551, 0, 0.5]], "relaxed_in": "r²SCAN", "starting_structure": "a calculated one from the Alexandria database"}, "ground_state": {"method": "r²SCAN", "program": "dft", "energy_above_hull_meV_per_atom": 0, "magnetic_order": "none"}, "notes_on_the_results": {"notes": ["The free electrons' plasma energy is 3.87 eV (2.8 across c and 5.4 along c). The plasmon is given for light polarised along c, where the crystal conducts best. That polarisation's ε₁ first rises through zero at 2.48 eV, but with an ε₂ of 8.6 that is too damped to count as a plasmon. The lowest zero that is sharp, or has little loss, is the plasmon at 12.38 eV.", "Up to 8 eV, the mean ε₂ of the transitions between bands has a local peak of 14 at 3.1 eV. For light polarised along c, the ε₂ of the transitions between bands is already over 1 at 0.3 eV, the lowest energy that is looked at, so no onset is given. A clear window, in which it stays under 1 just above the plasmon, is looked for only where the plasmon lies under 5 eV.", "At 633 nm, depending on the polarisation, it reflects 58% across c and 63% along c, a contrast of 4 points by the unrounded values.", "Between 0.5 and 5 eV, a small sphere of it in water absorbs with its most prominent peak at 2.20 eV, where its cross-section for each volume is 24 μm² per μm³ and ε is −2.4 + 8.0i. By 5 eV that cross-section has risen further, to 74. The sphere's plasmon needs ε₁ near −3.5 and a small ε₂.", "From 0.35 eV to 1.00 eV, ε₁ is negative for one polarisation and positive for another, and that is the widest of several such stretches. But to count as hyperbolic it has to be larger in size than ε₂ in both, and no such range is 0.05 eV wide. Within that stretch it comes nearest at 0.80 eV, where ε is 6.4 + 52i across c and −37 + 67i along c."]}, "run_times": {"this_property": ["r²SCAN single point with independent-particle optics (11 atoms, 360 k-points, 149 bands, k·p interpolation between the k-points): 1.7 min on 4 vCPUs (AMD EPYC)."]}}